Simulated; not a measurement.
{"formula": "Cs2NiCo3F12", "space_group": "C2/m", "property": "effective masses", "method": {"name": "r²SCAN+U without spin–orbit coupling or phonons, as the bare bands' conductivity masses, averaged over each edge's carriers at 300 K", "program": "The DFT code and BoltzTraP2 26.3.1"}, "notes": ["A carrier's mass is the harmonic mean over directions.", "The distance to the next band is the least at one k-point, among the states within 0.1 eV of the edge.", "A density-of-states mass is that of one band with both spins which would hold as many carriers.", "The moments are held in their order, which a real crystal may have lost at 300 K. Another order, even of nearly the same energy, can halve or double a heavy mass.", "Values are capped at 50 mₑ. A heavier mass is only rough, and the interpolation's noise can make it far too light.", "These masses can depend strongly on the U, and with the same U two codes differed by a quarter in one of our tests. Real carriers in such a crystal may hop as small polarons, which are left out.", "Coordinates of k are in the reciprocal axes of the conventional cell.", "The remaining notes are on the crystal's structure and ground state.", "In our tests on five chlorides and bromides, the gap in r²SCAN with a U was up to 1.5 eV too narrow. We have tested no fluoride, whose gap may be several eV too narrow.", "r²SCAN+U can choose the wrong magnetic order, or give one to a crystal that really has none.", "With a U, an order of the d orbitals can distort a crystal far more than it really does."], "caution": "Some of these results are doubtful; see the notes after them.", "structure": {"cell": {"a": 12.59, "b": 7.32, "c": 7.297, "beta": 125}, "sites": [["Cs", "4i", 0.3699, 0, 0.6245], ["Ni", "2a", 0, 0, 0], ["Co", "2c", 0, 0, 0.5], ["Co", "4e", 0.25, 0.25, 0], ["F", "4i", 0.0728, 0, 0.3219], ["F", "4i", 0.319, 0, 0.0694], ["F", "8j", 0.1266, 0.1975, 0.0642], ["F", "8j", 0.1326, 0.1972, 0.6924]], "relaxed_in": "r²SCAN+U (U = 2.4 eV on Ni and 2.3 eV on Co)", "starting_structure": "a calculated one from the Alexandria database"}, "values": {"electron_mass_mₑ": 8.9, "electron_masses_by_direction_mₑ": {"along b": 3.0, "at 20° from the normal to the ab plane": "over 50", "at 20° from a": "over 50"}, "electron_density_of_states_mass_mₑ": 11, "effective_density_of_conduction_states_at_300_K_per_cm3": 8.6e+20, "conduction_bottom_at": "Γ", "distance_to_the_next_conduction_band_of_its_spin_eV": 0.07, "distance_to_the_conduction_bottom_of_the_other_spin_eV": 3.33, "hole_mass_mₑ": 41, "hole_masses_by_direction_mₑ": {"at 3° from c": 15, "at 3° from the normal to the bc plane": "over 50", "along b": "over 50"}, "hole_density_of_states_mass_mₑ": 14, "effective_density_of_valence_states_at_300_K_per_cm3": 1.4e+21, "valence_top_at": "zone-boundary point k = (1, 0, −0.5)", "distance_to_the_next_valence_band_of_its_spin_eV": 0.02, "distance_to_the_valence_top_of_the_other_spin_eV": 0.36}, "ground_state": {"method": "r²SCAN+U", "program": "dft", "energy_above_hull_meV_per_atom": 0, "magnetic_order": "ferrimagnetic"}, "notes_on_the_results": {"notes": ["Electrons, whose edge lies at Γ: 3.03 mₑ along b, 350 at 20° from the normal to the ab plane and 420 at 20° from a, with a harmonic mean of 8.94. Their density-of-states mass, that of one band with both spins which would hold as many carriers as all their valleys do, is 10.6 mₑ. At the edge's own wavevector, the next band of its spin lies 0.21 eV higher. Among the states within 0.1 eV of the edge, that vertical distance falls to about 0.07 eV. The other spin's edge lies about 3.33 eV higher.", "Holes, whose edge lies at the zone-boundary point k = (1, 0, −0.5): 15.3 mₑ at 3° from c, 200 at 3° from the normal to the bc plane and 360 along b, with a harmonic mean of 41.0. Their density-of-states mass, that of one band with both spins which would hold as many carriers as all their valleys do, is 14.4 mₑ. At the edge's own wavevector, the next band of its spin lies 0.09 eV lower. Among the states within 0.1 eV of the edge, that vertical distance falls to about 0.02 eV. The other spin's edge lies about 0.36 eV lower.", "The gap of these bands, 0.61 eV, is well under HSE06's, 1.47, but HSE06 can overstate the gaps of such compounds, so either may be the nearer.", "The remaining notes are on the crystal's structure and ground state.", "The crystal's relaxation began in space group R-3m with 18 atoms in the primitive cell, and didn't keep that symmetry."], "on_the_method": {"known_error": "We have no test on magnets or on bands as narrow as its electrons' and holes', whose masses depend strongly on the functional and the U, and whose real carriers often hop as small polarons."}}, "run_times": {"this_property": ["r²SCAN+U single point with band energies, 5 runs (18 atoms, 5×5×5 k-mesh, spin-polarised): from 19 s (bands at 1 k-point) to 1.9 min (bands at 320 k-points) on 16 vCPUs (Intel Xeon), summing to 5.3 min.", "BoltzTraP2, band interpolation and Boltzmann transport (18 atoms, 7 bands, 312 irreducible k-points): 4 s on 4 vCPUs (Intel Xeon).", "Together these used 85 vCPU-minutes."]}}